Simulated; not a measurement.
{"formula": "CaBiMnO5", "space_group": "P2_1/c", "property": "refractive index and optical absorption", "method": {"name": "r²SCAN+U by independent particles, moved to HSE06's gap, without excitons, local fields, phonons or spin–orbit coupling", "program": "dft", "known_error": "We have no test on magnets, and in our tests on 54 other crystals with direct gaps over 1.2 eV, it missed the refractive index measured below the gap by 3% on average."}, "notes": ["In a magnet one shift for all transitions is crude, and those within an ion's own shell, which colour many such crystals, are missing. If p, d or f levels of Bi form a band edge, spin–orbit coupling mixes them, which can brighten a weak or forbidden transition, though not one that parity forbids, and can shrink the spread between polarisations.", "The onsets share the error of HSE06's gap. In our tests on 44 magnetic insulators of 3d metals, HSE06 missed the measured gap, mostly an edge of absorption, by 0.7 eV on average, and was usually too wide.", "Coordinates of k are in the reciprocal axes of the conventional cell.", "The remaining notes are on the crystal's structure and ground state.", "In our tests on oxides, the gap in r²SCAN with a U missed measured ones by 0.5 eV on average, and was about as often too wide as too narrow.", "r²SCAN+U can choose the wrong magnetic order, or give one to a crystal that really has none."], "caution": "The crystal's structure or ground state is in some doubt; see the notes after the results.", "values": {"refractive_index_at_long_wavelengths": 2.09, "electronic_permittivity": 4.37, "refractive_index_at_589_nm": 2.2, "refractive_index_at_589_nm_by_polarisation": {"nearly perpendicular to the bc plane": 2.1, "at 3° from c": 2.22, "along b": 2.29}, "birefringence_at_long_wavelengths": 0.126, "birefringence_at_589_nm": 0.188, "abbe_number": null, "onset_of_direct_absorption_at_1_per_μm_eV": 2.74, "onset_above_band_gap_eV": 0.06, "onset_of_direct_absorption_at_10_per_μm_eV": 3.13, "direct_absorption_at_589_nm_per_μm": 0, "efficiency_of_an_ideal_solar_cell_0.5_μm_thick_by_direct_absorption_percent": 7.7}, "structure": {"cell": {"a": 5.676, "b": 11.724, "c": 8.02, "beta": 109.59}, "sites": [["Ca", "4e", 0.0498, 0.0921, 0.1915], ["Bi", "4e", 0.461, 0.0956, 0.8306], ["Mn", "4e", 0.3275, 0.6453, 0.0208], ["O", "4e", 0.193, 0.7245, 0.5064], ["O", "4e", 0.2588, 0.5632, 0.1742], ["O", "4e", 0.272, 0.0222, 0.0133], ["O", "4e", 0.2478, 0.5779, 0.8236], ["O", "4e", 0.3681, 0.1782, 0.4151]], "relaxed_in": "r²SCAN+U (U = 1.7 eV on Mn)", "starting_structure": "a calculated one from the Materials Project"}, "ground_state": {"method": "r²SCAN+U", "program": "dft", "energy_above_hull_meV_per_atom": 112, "magnetic_order": "ferromagnetic", "kind_of_order_is_decided_in_this_method": false}, "notes_on_the_results": {"notes": ["Every transition is moved up by 1.13 eV, which makes the least direct gap 2.74 eV, as in HSE06. The band gap in HSE06 is 2.68 eV, and without phonons nothing is absorbed between the two.", "The transition across r²SCAN+U's least direct gap, at the zone-boundary point k = (0.5, 0, 0), is weak: its Kane energy 2|p|²/m is 0.24 eV, as a mean over polarisations. The first transition at that point whose mean Kane energy is 1 eV or more lies 2.23 eV higher.", "Some polarisation reaches 1 per μm at 2.74 eV, and at 2.93 eV all of them do, a spread of 0.19 eV. The first polarisation lies along b and the last nearly perpendicular to the bc plane, 90° apart.", "Up to 10 eV, the mean ε₂, smoothed by 0.1 eV, has peaks of 1.8 at 3.3 eV, 4.6 at 5.5 eV and 6.0 at 8.5 eV.", "The mean index rises by 0.1340 from 656 to 486 nm, for an Abbe number of 9.0, which doesn't count, since the crystal absorbs at or near those wavelengths.", "Sunlight (AM1.5G) offers 4.2 mA/cm² above the band gap of 2.68 eV, of which a film 500 nm thick on a mirror, with no reflection at its front, absorbs 3.5 by direct transitions. With only the radiative loss of a perfect absorber with that gap, a film's efficiency would be 7.7%.", "The remaining notes are on the crystal's structure and ground state.", "The magnetic order is undecided, since the lowest states are too close to rank with confidence."]}, "run_times": {"this_property": ["HSE06 single point with band energies (32 atoms, 18 k-points, bands at 8 k-points, spin-polarised): 91 s on 32 vCPUs (Intel Xeon).", "r²SCAN+U single point with independent-particle optics (32 atoms, 90 k-points, 288 bands, k·p interpolation between the k-points, spin-polarised): 2.2 min on 16 vCPUs (AMD EPYC).", "r²SCAN+U single point with independent-particle optics (32 atoms, 90 k-points, 1 k-point for the optics, 87 empty bands, spin-polarised): 4.2 min on 16 vCPUs (Intel Xeon).", "Together these used 2.5 vCPU-hours."]}}